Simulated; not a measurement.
{"material": "amorphous Si₅₆Mg₃₈Al₆ oxide", "nominal_atomic_percent": {"Al": 2.32, "Mg": 14.67, "O": 61.39, "Si": 21.62}, "how_its_cells_were_made": "The learned potential PET-MAD-S 1.6 cooled 6 melts of about 101 atoms (starting temperature 3700 to 4100 K) at 82 to 91 K/ps, with its pressure corrected to DFT's, to 45% of their starting temperature, and then to 300 K in a few ps. VASP, in r²SCAN+rVV10 without spin, then relaxed each glass's atoms and volume at 0 K. Springs kept the hot anions from pairing. So fast a quench leaves more disorder than a real glass has, and the composition may really crystallise or unmix.", "cell": "Number 6 of 6. One cell's values scatter about the glass's.", "atoms_in_the_cell": {"Al": 2, "Mg": 15, "O": 62, "Si": 22}, "structure": {"method": "A learned potential's quench, last relaxed in r²SCAN+rVV10 by our DFT code.", "cubic_cell_side_angstrom": 10.863, "positions_angstrom": {"Al": [[2.53, 5.77, 5.34], [10.83, 6.24, 6.73]], "Mg": [[1.89, 10.14, 1.69], [10.23, 9.13, 7.31], [0.16, 5.52, 3.53], [8.29, 3.09, 2.86], [9.71, 1.64, 7.93], [5.08, 6.61, 6.96], [7.68, 10.23, 9.23], [5.85, 2.16, 10.81], [8.93, 1.35, 0.45], [5.41, 8.73, 5.27], [4.53, 0.26, 3.47], [1.93, 7.48, 1.16], [10.54, 8.69, 2.68], [2.73, 2.57, 4.07], [1.62, 4.92, 10.61]], "O": [[8.46, 3.31, 7.6], [1.59, 6.85, 10.15], [0.54, 1.46, 4.49], [3.4, 5.3, 6.78], [5.51, 0.84, 1.93], [6.0, 9.17, 1.11], [6.03, 4.7, 0.14], [3.33, 8.9, 0.82], [7.72, 3.04, 0.96], [5.1, 9.48, 9.59], [10.7, 0.25, 6.9], [4.87, 6.53, 5.01], [4.56, 8.55, 7.11], [8.2, 5.69, 1.28], [0.29, 8.64, 0.84], [0.1, 10.53, 2.61], [2.76, 4.62, 4.02], [9.16, 4.68, 3.48], [2.69, 8.92, 8.88], [3.95, 0.19, 7.85], [6.78, 7.67, 6.22], [10.27, 1.95, 9.81], [4.51, 1.94, 4.52], [7.83, 10.65, 2.32], [8.36, 8.76, 8.12], [4.51, 5.25, 8.93], [9.28, 10.33, 10.52], [1.77, 1.44, 8.76], [8.56, 4.63, 9.88], [3.79, 2.87, 7.69], [1.62, 5.61, 2.0], [0.74, 5.48, 5.39], [7.02, 6.41, 3.46], [9.52, 7.41, 6.36], [1.68, 8.5, 2.97], [2.25, 1.36, 6.23], [7.73, 6.01, 7.83], [6.36, 10.32, 4.52], [3.45, 5.11, 0.52], [1.96, 4.29, 8.88], [1.34, 9.85, 5.24], [5.05, 7.12, 10.66], [0.19, 8.98, 9.15], [3.97, 1.87, 10.8], [7.04, 0.51, 10.77], [1.03, 7.38, 7.5], [7.88, 0.89, 7.95], [0.98, 0.06, 10.81], [4.59, 5.69, 2.59], [9.69, 7.06, 3.06], [6.03, 4.15, 4.27], [1.54, 2.56, 0.42], [9.11, 0.25, 4.41], [2.76, 0.92, 2.31], [7.17, 1.89, 3.98], [3.28, 3.28, 2.19], [6.31, 2.77, 9.07], [6.32, 2.5, 6.38], [2.45, 7.47, 5.21], [9.73, 1.92, 2.35], [3.81, 9.52, 4.25], [10.23, 5.14, 7.91]], "Si": [[2.37, 8.81, 4.41], [3.0, 1.48, 7.71], [8.05, 7.5, 7.12], [6.54, 10.69, 1.29], [10.3, 0.85, 3.39], [7.57, 0.25, 3.88], [4.08, 9.49, 8.29], [8.73, 4.79, 8.29], [10.72, 9.69, 10.58], [3.0, 2.06, 1.15], [0.97, 0.47, 5.76], [7.63, 4.53, 0.31], [1.45, 7.89, 8.95], [5.61, 5.71, 3.87], [3.32, 4.38, 8.12], [0.93, 1.58, 10.12], [4.75, 5.56, 10.53], [8.47, 6.02, 2.86], [5.92, 2.63, 4.84], [4.77, 8.68, 0.15], [3.14, 4.92, 2.34], [7.09, 2.31, 7.8]]}}, "density": {"method": "The volume that VASP's r²SCAN+rVV10 gave after the learned potential's quench.", "known_error": "It was 4% from the measured density (root mean square) in 45 oxide glasses and dense films.", "g_per_cm3": 2.63}, "thermal_conductivity": {"method": "Calculated by the harmonic theory of Allen and Feldman, in r²SCAN+rVV10 without spin, by our plane-wave PAW DFT code. That relaxed the cell's atoms again at its volume, to 0.003 eV/Å, and found its force constants by perturbation theory, at 500 eV and Γ. They were interpolated to 4×4×4 wavevectors, with the long-ranged forces of the Born charges. A mode's diffusivity sums its couplings to the others by the heat flux, and we gave that sum's delta function a Gaussian's standard deviation of 1.4 meV, which is four spacings of the lower half of the modes. The modes have Bose–Einstein statistics, and the structure is frozen at every temperature. Anharmonicity, the long free paths of sound waves, any electrons' heat and a film's interfaces are left out.", "known_error": "It usually reads low, and it failed its check on films. For about 55 bulk oxide glasses at room temperature, it gave a median 0.8 of the measured value, and 0.65 to 1.1 for eight in ten. About a quarter of those were measured as diffusivities, which we multiplied by our own heat capacities. For 19 oxide and nitride films the median was 0.8 too, but that range was 0.5 to 1.6, and it predicted the changes between one laboratory's films no better than assuming none. In–Zn and In–Ga–Zn oxides read 0.45 to 0.75, and no oxide of Hf or Zr could be checked. Other temperatures are nearly unchecked, and the cold values can be much lower still, as Si₃N₄'s was at 100 K.", "at_300_k_w_per_m_k": 1.07, "along_x_y_and_z_at_300_k_w_per_m_k": [1.02, 1.03, 1.15], "by_temperature_w_per_m_k": {"100 K": 0.522, "150 K": 0.739, "200 K": 0.887, "250 K": 0.991, "300 K": 1.07, "400 K": 1.16, "500 K": 1.22, "600 K": 1.26}}, "dielectric_response": {"method": "Perturbation theory in r²SCAN+rVV10 by our DFT code, on a shifted 2×2×2 mesh, with the ions' part from the harmonic modes at Γ. One soft mode can dominate that part in a cell.", "known_error": "These weren't themselves checked against measurements. In 356 oxide cells both constants were a median 2% above those of a method in VASP, whose static constant erred by about 25% against measured oxides. That one was 1.6 to 1.8 times too high for five of nine films with much La or Zr, and only 0.4 to 0.6 of the four highest measured constants, those of Nb₂O₅, SrTa₂O₆, LaLuO₃ and a bismuth borate.", "electronic_dielectric_constant": 2.45, "static_dielectric_constant": 6.81, "mean_born_charges_e": {"Al": 2.68, "Mg": 2.03, "O": -1.68, "Si": 3.12}}, "run_times": ["r²SCAN+rVV10 relaxation, perturbation theory with a field and Allen–Feldman sums in our DFT code (101 atoms): 406 s on 16 vCPUs (AMD EPYC)."]}